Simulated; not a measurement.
{"formula": "BaNiO2", "space_group": "Cmcm", "property": "a calculation that gave no result", "of": {"calculation": "a search for hops in a learned potential", "settings": {"ion": "Ba", "by": "interstitial"}}, "method": {"name": "a search for hops in a learned potential, for the crystal as relaxed in r²SCAN+U (U = 2.4 eV on Ni)", "program": "UPET 0.3.1, and the DFT code"}, "notes": ["The remaining notes are on the crystal's structure and ground state.", "In a compound of low-spin Fe, Co or Ni without moments, the gap in r²SCAN+U can be too wide as well as too narrow."], "structure": {"cell": {"a": 5.73, "b": 9.23, "c": 4.749}, "sites": [["Ba", "4c", 0, 0.3456, 0.25], ["Ni", "4a", 0, 0, 0], ["O", "8g", 0.2196, 0.0804, 0.25]], "relaxed_in": "r²SCAN+U (U = 2.4 eV on Ni)", "starting_structure": "a calculated one from the Materials Project"}, "ground_state": {"method": "r²SCAN+U", "program": "dft", "energy_above_hull_meV_per_atom": 22, "magnetic_order": "none"}, "notes_on_the_results": {"notes": ["No barrier is given for interstitial Ba, since the search in the learned potential failed to reach the saddle of a hop that may decide the barrier, and a second search, in PET-OMat, gave no sound path either. So DFT had no sound path to calculate. The search ran in the learned potential PET-MAD, in a supercell of 48 atoms that repeats every 9.2 Å, with the crystal's lattice held. The interstitial and its saddles were then relaxed again in a cell of 288 atoms (17.2 Å), whose energies are given. The potential has no notion of charge. The interstitial is at (0.50, 0.28, 0.25), with 2 O at 2.42 Å and 2 Ni at 2.64 Å. Energies are counted from the interstitial's lowest form. The lowest hops are one in which 2 atoms move together, by 2.67 and 2.65 Å, with its saddle at 0.55 eV (0.90 in the smaller cell); one in which 2 atoms move together, by 2.92 and 2.92 Å, at 1.55 eV (1.27 in the smaller cell); one in which 2 atoms move, but not in step, by 5.18 and 2.92 Å, at 2.32 eV; one of 5.75 Å in the bc plane, at 2.41 eV; one in which 2 atoms move together, by 4.05 and 2.65 Å, at 2.43 eV. Of 12 candidate hops, 5 were followed to a saddle. As the potential relaxes them, without DFT, the hops that it followed to a saddle cross the crystal along c at 0.55 eV, which fails a check and may be far off. That figure doesn't count as a value. Halfway along, and roughly relaxed by the potential in the smaller cell, one hop whose saddle wasn't reached lies at 2.00 eV. The search broke down there, so that is no result. Its band had its highest image at 3.84 eV when given up, which is no result either. The search was then repeated with PET-OMat as the potential. As the potential relaxes them, without DFT, the hops that it followed to a saddle cross the crystal along c at 0.51 eV, which fails a check and may be far off. That figure doesn't count as a value. Halfway along, and roughly relaxed by the potential in the smaller cell, one hop whose saddle wasn't reached lies at 0.36 eV. The search broke down there, so that is no result. Its band had its highest image at 3.17 eV when given up, which is no result either. Every barrier, place, length and energy here, but the perfect crystal's, comes from structures that the learned potential relaxed and DFT didn't. Fixed settings of the search for hops, unless a run says otherwise: BFGS relaxes the defect's forms to 0.015 eV/Å or for 150 steps, whichever comes first. Each hop is first relaxed halfway along, in up to 5 of the roomiest ways past the atoms in between. Only hops that may bear on a barrier, and a few more, get a band, by one of those ways. Another way gets one only if its middle lies below that band's top, so a lower way can be missed. A band starts with 5 to 9 images between its ends, and has springs of 1 eV/Å² and the improved tangent. FIRE moves it to 0.3 eV/Å or for 25 steps, and then, with its top image climbing and looser limits for the others, to 0.04 eV/Å or for 80 steps. A band that passes a resting place is split there. A top image that hasn't settled is then moved on its own, by BFGS. A hop is given up if its ends relax to other places, if over 0.12 eV/Å is left on its top image, or if an atom jumps over 2.2 Å between images. In a larger cell BFGS relaxes each form and saddle to 0.01 eV/Å or for 110 steps, with a saddle kept from moving along its band. Any band still running 120 minutes into the search is stopped, and so is any relaxation at 180 minutes. Within one search, any second potential only recalculates the energies, with no atom moved, and its figures aren't given here."]}, "run_times": {"this_calculation": ["The learned potential PET-MAD, relaxations and nudged elastic bands for an interstitial's hops, then single points of the smaller cell in PET-OMat (49 atoms, at least 5 paths, minima and saddles relaxed again with 289 atoms): 29 min on 16 vCPUs (AMD EPYC).", "The learned potential PET-OMat, relaxations and nudged elastic bands for an interstitial's hops, then single points of the smaller cell in PET-MAD (49 atoms, at least 9 paths, minima and saddles relaxed again with 289 atoms): 49 min on 16 vCPUs (AMD EPYC).", "Together these used 21 vCPU-hours."]}}